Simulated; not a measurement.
{"formula": "BaSnO3", "space_group": "Pm-3m", "property": "electronic permittivity and Born charges", "method": {"name": "HSE06 perturbation theory, with the ions held, on the structure from r²SCAN", "program": "dft", "known_error": "In our tests of HSE06 on 19 crystals without moments, the electronic permittivity was typically 2% from the measured one, and at worst 35% too low."}, "notes": ["The indices and the reflectance, at normal incidence, hold well below the gap and above the vibrations, and the polarisability is by Clausius and Mossotti's relation.", "Tensors have x along a and y in the plane of a and b, and a Born tensor is that of the atom at its site's listed position, with a row for each direction of the field.", "The structure's stability wasn't tested in HSE06.", "The values leave out spin–orbit coupling.", "The remaining notes are on the crystal's structure and ground state.", "The gap of an oxide of Zn, Cd, In or tetravalent Sn in r²SCAN is often half the real one."], "values": {"electronic_permittivity": 4.12, "refractive_index": 2.03, "principal_refractive_indices": [2.029, 2.029, 2.029], "birefringence": 0.0, "reflectance_below_the_gap": 0.115, "electronic_polarisability_Å3_per_formula_unit": 8.58, "electronic_permittivity_tensor": [[4.12, 0, 0], [0, 4.12, 0], [0, 0, 4.12]], "born_charges_e": [{"site": "Ba", "mean": 2.75}, {"site": "Sn", "mean": 4.48}, {"site": "O", "mean": -2.41, "tensor": [[-3.36, 0, 0], [0, -1.93, 0], [0, 0, -1.93]]}]}, "measured": ["The measured electronic permittivity is about 4.3, for light of 0.75 eV, at room temperature, by spectroscopic ellipsometry, on a single crystal (Luo et al., arXiv:1204.4657, 2012).", "Measured: electronic permittivity 3.39 (single crystal, 298 K, melt-grown, ellipsometry).", "Measured: electronic permittivity 4.3 (cubic perovskite, single crystal, 300 K, spectroscopic ellipsometry).", "Measured: electronic permittivity 3.3 (single crystal, 298 K, flux-grown).", "Measured: refractive index 2.07.", "Measured: refractive index 2.09 (cubic perovskite, single crystal, at 600 nm).", "Measured: refractive index 2.35 (single crystal, at 355 nm, melt-grown, ellipsometry)."], "structure": {"cell": {"a": 4.131}, "sites": [["Ba", "1a", 0, 0, 0], ["Sn", "1b", 0.5, 0.5, 0.5], ["O", "3c", 0, 0.5, 0.5]], "relaxed_in": "r²SCAN", "starting_structure": "a calculated one from the Open Quantum Materials Database"}, "ground_state": {"method": "r²SCAN", "program": "dft", "energy_above_hull_meV_per_atom": 0, "magnetic_order": "none"}, "notes_on_the_results": {"notes": ["The remaining notes are on the crystal's structure and ground state.", "The crystal's relaxation began in space group Imma with 10 atoms in the primitive cell, and ended within 0.03 Å of the higher symmetry of space group Pm-3m."]}, "run_times": {"this_property": ["HSE06 single point (5 atoms, 54 k-points): 6 s on 16 vCPUs (AMD EPYC).", "HSE06 DFPT permittivity and Born charges with their ground state (5 atoms, 54 k-points, 96-point k-mesh for the field's response in a reduced basis, 768-point k-mesh for the sum of the electric susceptibility, 3×3×3 k-mesh for the exact exchange in that response): 1.9 min on 16 vCPUs (AMD EPYC).", "Together these used 32 vCPU-minutes."]}}